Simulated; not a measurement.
{"formula": "TiBe12", "space_group": "I4/mmm", "property": "the elastic constants, and the bulk, shear and Young's moduli", "method": {"name": "small strains, starting from the crystal as relaxed in r²SCAN", "program": "VASP 6.6.1", "run_in": "r²SCAN", "as_run": ["VASP strained the relaxed crystal, in r²SCAN."], "in_general": "The cell is strained slightly along each independent direction, its atoms are relaxed, and the elastic constants are read from the stresses, in the ground state's own method and magnetic order. The moduli are Hill's means for a dense polycrystal at 0 K. They say how a perfect crystal gives at first, and nothing of when it yields or breaks. Our DFT code, VASP or ABINIT gives the forces and stresses, and our own scripts fit the constants to them. Outside our DFT code they also relax the atoms, and they correct VASP's stress for its cutoff."}, "notes": ["VASP strained the relaxed crystal, in r²SCAN."], "values": {"bulk_modulus_in_GPa": 129, "shear_modulus_in_GPa": 144, "Young's_modulus_in_GPa": 315}, "structure": {"cell": {"a": 7.32, "c": 4.157}, "sites": [["Ti", "2a", 0, 0, 0], ["Be", "8f", 0.25, 0.25, 0.25], ["Be", "8i", 0.3512, 0, 0], ["Be", "8j", 0.2833, 0.5, 0]], "relaxed_in": "r²SCAN", "starting_structure": "a calculated one from the Materials Project"}, "notes_on_the_results": {"notes": ["Elastic constants in GPa (atoms relaxed under strains of about 2%, x along a and y in the plane of a and b): C₁₁ = 371, C₁₂ = −4.0, C₁₃ = 31.0, C₃₃ = 307, C₄₄ = 137, C₆₆ = 122.", "A polycrystal, by Hill's mean: bulk modulus 129 GPa, shear modulus 144 GPa, Young's modulus 315 GPa, Poisson's ratio 0.09."]}, "run_times": {"this_calculation": ["The learned potential PET-OMat, finite-difference Hessian to precondition DFT's relaxation, 4 runs (13 atoms): 10 to 12 s each on 4 vCPUs (AMD EPYC), summing to 43 s.", "VASP, r²SCAN relaxation in a fixed cell for the elastic constants, 4 runs (13 atoms, 14×14×14 k-mesh): from 6.6 min (3 steps) to 14 min (4 steps) on 32 vCPUs, summing to 41 min.", "Together these used 22 vCPU-hours."]}}